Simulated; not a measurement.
{"fragment": "CCHCHC", "formula": "C4H2", "face": "NbSi₂(10-12)", "about": "Part of a network of reactions for the thermal atomic layer deposition of NbSi2 on itself. The slab was cut from the crystal at rev-vdW-DF2's lattice (a = 4.810, c = 6.607 Å), and is 7.6 Å thick, with its lowest 52% of atoms held and Si outermost. In rev-vdW-DF2 it had the lowest surface energy, by only 1 to 3%, of 24 endings of 6 low-index faces that aren't polar, each in its smallest cell, at chemical potentials midway between those of the film's equilibria with its two neighbouring solids. In rev-vdW-DF2's tests of this slab with Cl, CO and an adatom, a finer k-mesh than the energies' moved an energy of adsorption by up to 0.006 eV (0.5%), a wider cell (where the site was the same) by 0.01 eV (1.0%), and more held layers by 0.03 eV (2.5%), where the percentages are of those energies' mean size.", "method": "Plane-wave PAW DFT. rev-vdW-DF2 made the structures and vibrations, from starts that learned potentials proposed, and r²SCAN+rVV10, optB88-vdW and RPBE are single points on those structures. optB88-vdW is close kin to rev-vdW-DF2, so their agreement shows little, and RPBE has no dispersion, so it binds large fragments too weakly. A star marks what is adsorbed. Each fragment is alone in its cell on a clean face, where a film that grows is crowded and rough. Energies are electronic, with no zero-point energy unless they say so. The slab is Nb27Si60, with its lowest 45 atoms held, in a cell of 1.53 nm² by 22.5 Å, with a dipole correction. Its k-mesh is 2×2 shifted for structures and 3×3 shifted for energies, which are extrapolated from a Gaussian smearing of 0.2 eV. Each energy had a search for lower electronic states. rev-vdW-DF2's also tested for a magnet, and the other methods have spin only where it found one. Free molecules and solids were relaxed in rev-vdW-DF2 too, in cells and meshes of their own, and each method has one cutoff for them and the slab. Atoms count as bonded within 1.22 times the sum of their covalent radii plus 0.1 Å, and hollows of different stacking aren't told apart. Wavenumbers are with the slab held still, so by the reduced mass the stretch of a bond to one of its atoms is too low, by up to about half where that atom is much the lighter.", "search": "The learned potential PET-MAD relaxed 112 starts, which were made by docking it at random sites. It then tried 64 changes to the lowest. Another learned potential relaxed 144 more starts. DFT relaxed 3 of the proposed structures.", "known_errors": ["Against 9 binding energies of H, O and small molecules on Ru, Rh and Ir, derived from measurements, the mean absolute error was 0.33 eV (29% of the mean size) in rev-vdW-DF2, 0.49 (43%) in r²SCAN+rVV10, 0.33 (29%) in optB88-vdW and 0.29 (25%) in RPBE. In rev-vdW-DF2, all of them were too strong. RPBE's error is mostly that of NH₃ and two alkanes, which it binds too weakly or not at all. In rev-vdW-DF2, 7 differences between them of over 0.2 eV (0.61 on average) were 25% off, and 100% had the right sign. So rev-vdW-DF2 missed our pass mark (0.2 eV and 25%, with differences under 50% off and 85% right in sign). Trends between faces are barely tested. No measured case had a halogen, a precursor or a large ligand, or was on Mo or a compound.", "A random 75 early fragments were searched again, about three times as hard and from another seed. In rev-vdW-DF2 that found a state over 0.1 eV lower (3% of a mean formation energy) in 6 of them, by at most 0.8 eV. The larger ones among them had had about 50 to 65 starts on PET-MAD, where later ones have 112."], "first_starts_that_became_something_else_on_PET-MAD": {"CHCCHC*": 4, "cyclo[CCH(C)CH]*": 2, "cyclo[CCCHCH]*": 1}, "formation_energy_eV": {"reaction": "4 CH4(g) → CCHCHC* + 7 H2(g)", "rev-vdW-DF2": 4.2, "r²SCAN+rVV10": 4.71, "optB88-vdW": 4.21, "RPBE": 5.64, "range": "1.44 eV, 31% of their mean size (0.51 eV without RPBE)", "signs": "agree"}, "in_rev-vdW-DF2": {"bonded": "C to 1 Nb and 2 Si (×2); C to 1 Nb (×2)", "bonds_to_the_slab_Å": {"C1–Si(s)": [1.81, 1.87], "C1–Nb(s)": [2.4], "C2–Nb(s)": [2.45], "C4–Nb(s)": [2.44], "C6–Si(s)": [1.82, 1.89], "C6–Nb(s)": [2.4]}, "own_bonds_Å": {"C1–C2": 1.42, "C2–H3": 1.1, "C2–C4": 1.44, "C4–H5": 1.09, "C4–C6": 1.42}, "bader_charge_e": -3.3, "bader_charges_e": {"C1": -1.57, "C2": -0.17, "H3": 0.05, "C4": -0.12, "H5": 0.06, "C6": -1.54}, "work_function_eV": {"clean": 4.98, "with_it": 4.72}, "d_band_centre_of_the_bonded_atoms_when_clean_eV": 0.59, "largest_move_of_a_slab_atom_Å": 0.62, "wavenumbers_cm-1": "260 305 386 411 441 524 563 790 815 839 910 1024 1138 1200 1314 1358 2979 3047", "poses_and_their_eV_above_it_on_the_structures_mesh": [["C to 1 Nb and 2 Si (×2); C to 1 Nb (×2)", 0.0], ["C to 1 Nb and 2 Si; C to 1 Nb (×2); C to 2 Nb and 1 Si", 0.14], ["C to 1 Nb and 2 Si; C to 2 Nb and 1 Si", 0.17]], "structure_Å": "C1 0.00 0.00 0.40; C2 1.27 -0.33 0.95; H3 1.48 -1.27 1.49; C4 2.23 0.74 0.92; H5 3.26 0.60 1.27; C6 1.74 1.95 0.36; Nb(s) 1.56 0.31 -1.39; Si(s) -1.21 -0.93 -0.58; Si(s) -0.14 1.86 0.20; Si(s) 2.57 3.26 -0.59"}, "run_times": ["a search for a fragment's poses with the learned potential PET-MAD (93 atoms): 789 s on 16 vCPUs (Intel Xeon).", "relaxations with a learned potential, and not DFT (93 atoms): 8 s on one shared H100.", "rev-vdW-DF2 relaxation of a slab, 4 runs (87 to 93 atoms): 33 to 76 s each on 16 vCPUs (AMD EPYC).", "rev-vdW-DF2 single point on a slab, with a search for lower electronic states, 3 runs (87 to 93 atoms): 16 to 600 s each on 16 vCPUs (AMD EPYC, Intel Xeon).", "r²SCAN+rVV10 single point on a slab, with a search for lower electronic states, 2 runs (87 to 93 atoms): 126 to 239 s each on 16 vCPUs (AMD EPYC).", "optB88-vdW single point on a slab, with a search for lower electronic states, 2 runs (87 to 93 atoms): 36 to 43 s each on 16 vCPUs (AMD EPYC).", "RPBE single point on a slab, with a search for lower electronic states, 2 runs (87 to 93 atoms): 31 to 75 s each on 16 vCPUs (AMD EPYC, Intel Xeon).", "rev-vdW-DF2 force constants of an adsorbate by finite differences in the DFT code (93 atoms): 463 s on 16 vCPUs (AMD EPYC)."]}